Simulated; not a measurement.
{"formula": "YAuSnTe3", "space_group": "P2_1/m", "property": "Mössbauer parameters", "of": {"nucleus": "119Sn"}, "method": {"name": "r²SCAN+rVV10", "program": "dft", "known_error": "In our tests its isomer shifts missed 27 measured ones by 0.12 mm/s on average, and its splittings were typically a quarter off, and too large for tin(II)."}, "notes": ["The parameters are for atoms at rest. Velocities are for the γ ray of 23.87 keV. The splitting has the sign of eQVzz, for the excited level's tabulated quadrupole moment Q of −132 mb (Stone, IAEA, INDC(NDS)-0833, 2021).", "The isomer shift is against CaSnO₃ or SnO₂, from the density at the nucleus by a straight line that is fitted to the measured shifts of 27 sites. How well it ranks similar crystals hasn't been tested.", "Spin–orbit coupling is left out, which can move the gradients at and beside Au, Sn and Te. In our tests it moved some heavy elements' by next to nothing, and Bi's in Bi₂Se₃ by over half.", "The remaining notes are on the crystal's structure and ground state.", "Without spin–orbit coupling, a narrow gap in r²SCAN+rVV10 of a compound of Sb, Te, Hg or Tl can be too wide as well as too narrow."], "structure": {"cell": {"a": 8.241, "b": 4.299, "c": 10.597, "beta": 107.06}, "sites": [["Y", "2e", 0.2138, 0.25, 0.178], ["Au", "2e", 0.6172, 0.25, 0.5998], ["Sn", "2e", 0.8076, 0.25, 0.2974], ["Te", "2e", 0.0759, 0.25, 0.8714], ["Te", "2e", 0.2034, 0.25, 0.4684], ["Te", "2e", 0.5314, 0.25, 0.8285]], "relaxed_in": "r²SCAN+rVV10", "starting_structure": "a calculated one from the Open Quantum Materials Database"}, "values": {"sites": {"Sn": {"isomer_shift_mm_per_s": 3.71, "quadrupole_splitting_mm_per_s": -0.26, "Vzz_1e21_V_per_m2": 3.13, "asymmetry": 0.14, "Vzz_axis": "at 78° to its shortest bond (to Te)"}}}, "ground_state": {"method": "r²SCAN+rVV10", "program": "dft", "energy_above_hull_meV_per_atom": 74, "magnetic_order": "none"}, "notes_on_the_results": {"notes": ["By Löwdin's projections, Sn's valence shell holds 1.93 s and 1.82 p electrons, of which the p orbital along the axis of Vzz holds 0.58 electrons, and the two across it 0.62 each on average. These counts move charge from anions to cations, so they compare only between sites with like neighbours, and to about 0.03 electron. In our tests an imbalance of under 0.2 electron followed the gradient poorly. In a few test crystals an s electron was worth about +3.6 mm/s of shift, and a p electron −0.4."]}, "run_times": {"this_property": ["r²SCAN+rVV10 single point with electric field gradients (12 atoms, 120 k-points): 8 s on 16 vCPUs (AMD EPYC).", "r²SCAN+rVV10 single point (12 atoms, 120 k-points): 12 s on 16 vCPUs (AMD EPYC).", "Together these used 5.3 vCPU-minutes."]}}